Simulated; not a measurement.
{"formula": "K2CuH2F8", "space_group": "P2_1/c", "property": "relaxed structure and formation energy", "method": {"name": "r²SCAN", "program": "dft", "known_error": "On oxides and halides in our tests, it missed measured formation enthalpies by 0.07 eV per atom and volumes by 1% on average. Its competing phases and elements may have used any of our builds. Put on one zero, their energies agreed within 0.13 meV per atom in nine of ten, but about one magnetic run in fifty ended in another state."}, "notes": ["A learned potential took the relaxation's first steps, and DFT finished it. No distortion of lower symmetry was looked for, except any that an order of spins or orbitals brings, so the crystal may be unstable against one.", "The hull is built from a list of measured and predicted phases of these elements, in the same method. Most of those were relaxed by a learned potential and then loosely by DFT, which in a few left the potential's cell as it was.", "In our tests the cohesive energies of 22 transition metals missed by 0.4 eV per atom on average, and a compound carries its elements' errors in proportion.", "A label such as F1 counts that element's sites, in the structure's order.", "The formation energy is relative to bcc K, fcc Cu, H₂ molecules and F₂ molecules.", "Our list of phases has no other structure of this formula, so none was compared.", "r²SCAN can choose the wrong magnetic order, or give one to a crystal that really has none."], "caution": "Some of these results are doubtful; see the notes after them.", "structure": {"cell": {"a": 5.184, "b": 8.037, "c": 8.315, "beta": 92.65}, "sites": [["K", "4e", 0.4226, 0.1845, 0.7112], ["Cu", "2a", 0, 0, 0], ["H", "4e", 0.1374, 0.6706, 0.0536], ["F", "4e", 0.0932, 0.2291, 0.9608], ["F", "4e", 0.1647, 0.0079, 0.1921], ["F", "4e", 0.2855, 0.5668, 0.4123], ["F", "4e", 0.3007, 0.6098, 0.0613]], "relaxed_in": "r²SCAN", "before_relaxation": {"source": "a guess, made by putting other elements into another crystal's structure, and relaxing or resizing it with learned potentials", "space_group": "P2_1/c", "cell": {"a": 5.241, "b": 8.052, "c": 8.4, "beta": 92.38}, "sites": [["K", "4e", 0.4216, 0.1845, 0.7045], ["Cu", "2a", 0, 0, 0], ["H", "4e", 0.1474, 0.6766, 0.0586], ["F", "4e", 0.0819, 0.232, 0.9568], ["F", "4e", 0.1824, 0.01, 0.1831], ["F", "4e", 0.2736, 0.5628, 0.4002], ["F", "4e", 0.3125, 0.6176, 0.0638]]}}, "values": {"formation_energy_eV_per_atom": -2.053, "energy_above_hull_meV_per_atom": 0, "cohesive_energy_eV_per_atom": 3.38, "band_gap_eV": 0.93, "gap_is_direct": true, "least_direct_gap_eV": 0.93, "density_g_per_cm3": 2.84, "volume_Å3_per_atom": 13.31, "magnetic_order": "ferromagnetic", "kind_of_order_is_decided_in_this_method": false, "net_moment_μB_per_formula_unit": 1.0, "dimensions_of_bonding": 3, "is_polar": false, "nearest_neighbours_Å": {"H–F": 0.98, "Cu–F": 1.76, "K–F": 2.72}, "neighbours": {"K": "9 F at 2.72 to 2.85 Å", "Cu": "6 F (2 at 1.76, 2 at 1.78 and 2 at 1.93 Å) [CuF₆ octahedron]", "H": "1 F at 0.98 Å, facing 1 F at 1.44 Å (F–H···F 176°)", "F1": "1 H at 1.44 Å (bonded to another atom), 1 Cu at 1.93 Å and 2 K at 2.72 and 2.77 Å", "F2 and F3": "1 Cu at 1.76 to 1.78 Å and 2 K at 2.73 to 2.81 Å", "F4": "1 H at 0.98 Å and 3 K (1 at 2.73, 1 at 2.80 and 1 at 2.85 Å)"}, "shortest_distances_of_other_pairs_Å": {"K–Cu": 3.64}, "lowest_mixture_of_other_formulas": [{"formula": "K2CuF6", "space_group": "I4/mmm", "share_of_atoms": 0.519, "formation_energy_eV_per_atom": -2.211, "structure_is_by_analogy": true}, {"formula": "KH4F5", "space_group": "I4_1/a", "share_of_atoms": 0.385, "formation_energy_eV_per_atom": -2.003, "structure_is_from": "the Materials Project"}, {"formula": "CuF3", "space_group": "R-3c", "share_of_atoms": 0.077, "formation_energy_eV_per_atom": -1.662, "structure_is_from": "our own calculations"}, {"formula": "F2", "space_group": "C2/c", "share_of_atoms": 0.019, "formation_energy_eV_per_atom": -0.048, "structure_is_from": "the Materials Project"}], "energy_above_that_mixture_meV_per_atom": -6}, "notes_on_the_results": {"notes": ["The lowest orders that were compared lie within 1 meV per magnetic atom of each other, so in this method the crystal would order only below about 10 K, if at all, unless other pairs of spins couple more strongly.", "The magnetic order is undecided, since the lowest states are too close to rank with confidence.", "The band gap is direct, at the zone-boundary point k = (0.5, 0, 0). Both edges of the gap belong to the majority spin. The conduction bands are as low at a point near k = (0.49, 0, −0.37), to within 0.01 eV. Here k is in the reciprocal axes of the conventional cell.", "Without a U, the gap in r²SCAN of a compound with moments on an open d shell can be several times too narrow."]}, "run_times": {"relaxation_and_ground_state": ["The learned potential PET-MAD, first guess at the structure, which DFT may not use (26 atoms): 13 s on 4 vCPUs (AMD EPYC).", "r²SCAN single point, 2 runs (26 atoms): 30 s (54 k-points, light settings) and 45 s (24 k-points, spin-polarised) on 4 vCPUs (Intel Xeon).", "r²SCAN single point, 12 runs (spin-polarised): from 7 s (26 atoms, 64 k-points, light settings) to 36 s (52 atoms, 36 k-points, light settings) on 16 vCPUs, summing to 3.2 min.", "r²SCAN relaxation, 2 runs (26 atoms, spin-polarised): 8 s (54 k-points, 2 steps) and 11 s (24 k-points, 6 steps) on 16 vCPUs (AMD EPYC).", "r²SCAN single point with band energies, 2 runs (26 atoms, 112 k-points, spin-polarised): 15 s (bands at 15 k-points) and 28 s (bands at 127 k-points) on 16 vCPUs (AMD EPYC).", "Together these used 74 vCPU-minutes."]}}